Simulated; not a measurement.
{"step": "chd* → cyclo[CH2CHCHCHCHCH]* + H*", "abbreviations": {"chd": "1,3-cyclohexadiene, C6H8"}, "face": "C54-TiSi₂(131)", "about": "Part of a network of reactions for the thermal atomic layer deposition of TiSi2 on itself. The slab was cut from the crystal at rev-vdW-DF2's lattice (a = 4.805, b = 8.267, c = 8.541 Å), and is 7.5 Å thick, with its lowest 50% of atoms held and Si and Ti outermost. In rev-vdW-DF2 its surface energy is 10% above that of the lowest face that was tried, (111), at chemical potentials midway between those of the film's equilibria with its two neighbouring solids. In rev-vdW-DF2's tests of this slab with Cl, CO and an adatom, a finer k-mesh than the energies' moved an energy of adsorption by up to 0.01 eV (0.8%), a wider cell (where the site was the same) by 0.008 eV (0.5%), and more held layers by 0.01 eV (0.7%), where the percentages are of those energies' mean size. By rev-vdW-DF2's static energies this ending would take up more Si even at the film's Si-poor limit, so a lone fragment here binds to a face that would probably be partly covered. The film is taken to be this form of the crystal, though it may grow in another, or be amorphous.", "method": "Plane-wave PAW DFT in our DFT code. rev-vdW-DF2 made the structures and vibrations, from starts that learned potentials proposed, and r²SCAN+rVV10, optB88-vdW and RPBE are single points on those structures. optB88-vdW is close kin to rev-vdW-DF2, so their agreement shows little, and RPBE has no dispersion, so it binds large fragments too weakly. A star marks what is adsorbed. Each fragment is alone in its cell on a clean face, where a film that grows is crowded and rough. Energies are electronic, with no zero-point energy unless they say so. The slab is Ti24Si48, with its lowest 36 atoms held, in a cell of 1.11 nm² by 25 Å, with a dipole correction. Its k-mesh is 2×2 shifted for structures and 3×3 shifted for energies, which are extrapolated from a Gaussian smearing of 0.2 eV. Each energy had a search for lower electronic states. rev-vdW-DF2's also tested for a magnet, and the other methods have spin only where it found one. Wavenumbers are with the slab held still, so by the reduced mass the stretch of a bond to one of its atoms is too low, by up to about half where that atom is much the lighter. Reactants and products are each at their lowest found, and apart, from runs that aren't among those timed here. Free molecules and solids were relaxed in rev-vdW-DF2 too, in cells and meshes of their own, and each method has one cutoff for them and the slab. Atoms count as bonded within 1.22 times the sum of their covalent radii plus 0.1 Å, and hollows of different stacking aren't told apart.", "search": "The learned potential PET-MAD began 18 scans and 40 guesses with the bonds half made, and refined the lowest, which it also tried at 24 other places. Another learned potential climbed from 32 copies of the lowest tops. DFT tried 3 of the lowest paths, and a lower one may exist. Moves between sites and conformers are taken to be faster than the step. One calculator jumped between all these structures, which is the likely cause of any warning on its trajectory's energy.", "known_errors": ["Against 15 barriers of small molecules on Ru, Rh, Ir and NiAl, derived from measurements (three are those of functionals that match molecular beams, one of them RPBE), the mean absolute error was 0.41 eV (46% of the mean size) in rev-vdW-DF2, 0.50 (55%) in r²SCAN+rVV10, 0.35 (39%) in optB88-vdW and 0.16 (18%) in RPBE. On average rev-vdW-DF2 put the 7 from the gas 0.56 eV (77%) too low, the 5 splittings on the surface 0.29 eV (31%) too low and the 3 recombinations 0.28 eV (22%) too high. In rev-vdW-DF2, 29 differences between them of over 0.2 eV (0.87 on average) were 58% off, and 86% had the right sign. So rev-vdW-DF2 missed our pass mark (0.2 eV and 25%, with differences under 50% off and 85% right in sign). RPBE met it. Trends between faces are barely tested. No measured case had a halogen, a precursor or a large ligand, or was on Mo or a silicide.", "A random 162 steps were searched again on PET-MAD alone, about three times as hard and from another seed. In rev-vdW-DF2 its top was over 0.1 eV lower (about 14% of a typical barrier) in 24, and that much higher in 11. Only 10 of the lower ones were converged saddles that lead to the products, and those were at most 0.5 eV lower.", "As a test of the program alone, VASP made r²SCAN+rVV10 single points on the same structures for 1099 steps of smaller fragments without spin. Its barriers differed from our DFT code's by a mean 0.004 eV (0.6% of their mean size), and by at most 0.03."], "outcome": "The top is a saddle that was converged on DFT's forces, with a negative curvature along its mode. DFT relaxations from its two sides gave the structures before and after it. Those could stop at 0.05 eV/Å, so either may be a shelf and no true minimum.", "top_above_the_reactants_eV": {"rev-vdW-DF2": 0.54, "r²SCAN+rVV10": 0.6, "optB88-vdW": 0.58, "RPBE": 0.71, "range": "0.17 eV, 28% of their mean size (0.06 eV without RPBE)"}, "top_above_the_free_molecule_eV": {"rev-vdW-DF2": -1.28, "r²SCAN+rVV10": -1.34, "optB88-vdW": -1.21, "RPBE": 0.28, "range": "1.62 eV, 158% of their mean size (0.13 eV without RPBE)", "signs": "differ, but only by RPBE's"}, "reaction_energy_eV": {"rev-vdW-DF2": 0.09, "r²SCAN+rVV10": 0.16, "optB88-vdW": 0.14, "RPBE": 0.32, "range": "0.23 eV, 130% of their mean size (0.07 eV without RPBE)", "signs": "agree"}, "rates": {"about": "By transition-state theory, at kT/h over the highest in free energy of the top and the two sides, with no tunnelling, diffusion or count of equivalent paths. Where two fragments meet, a constant is per site, and is to be multiplied by both coverages. The adsorbate's atoms vibrate harmonically on a rigid slab, with imaginary modes and those under 50 cm⁻¹ raised to that, which understates the entropy of what is loosely bound.", "°C": [200, 300, 400], "forward": {"rev-vdW-DF2_zero_point_change_to_the_top_eV": -0.13, "rev-vdW-DF2_prefactor_over_the_top_at_300_°C_per_s": "2.5e+12", "log10_rate_constant_per_s": {"rev-vdW-DF2": [7.9, 8.7, 9.3], "r²SCAN+rVV10": [7.2, 8.2, 8.8], "optB88-vdW": [7.5, 8.4, 9.0], "RPBE": [6.2, 7.3, 8.1], "range": [1.7, 1.4, 1.2], "range_without_RPBE": [0.7, 0.5, 0.5]}}, "backward": {"rev-vdW-DF2_zero_point_change_to_the_top_eV": -0.01, "rev-vdW-DF2_prefactor_over_the_top_at_300_°C_per_s": "1.1e+13", "log10_rate_constant_per_s": {"rev-vdW-DF2": [8.4, 9.2, 9.8], "r²SCAN+rVV10": [8.4, 9.2, 9.8], "optB88-vdW": [8.4, 9.3, 9.9], "RPBE": [9.0, 9.8, 10.3], "range": [0.6, 0.6, 0.5], "range_without_RPBE": [0.0, 0.1, 0.1]}}, "from_the_gas": {"about": "Of an ideal gas that is trapped at every collision, and then either leaves or takes this step, on 15 sites a nm².", "collisions_per_site_and_s_at_10_Pa": [9000.0, 8200.0, 7600.0], "log10_chance_per_collision": {"rev-vdW-DF2": [0.0, 0.0, 0.0], "r²SCAN+rVV10": [0.0, 0.0, 0.0], "optB88-vdW": [0.0, 0.0, 0.0], "RPBE": [-7.6, -7.1, -6.8], "range": [7.6, 7.1, 6.8], "range_without_RPBE": [0.0, 0.0, 0.0]}}}, "in_rev-vdW-DF2": {"apart": {"chd*": "C to 2 Ti; C to 1 Ti (×2); C to 1 Si", "cyclo[CH2CHCHCHCHCH]*": "C to 1 Ti (×3); C to 1 Si and 1 Ti; C to 1 Si", "H*": "H to 2 Ti"}, "along_the_path": {"before": {"eV_against_the_top_on_the_structures_mesh": -0.44, "parting_C7–H9_Å": 1.17, "bonded": "C to 1 Ti (×3); H to 1 Ti; C to 1 Si"}, "top": {"eV_against_the_top_on_the_structures_mesh": 0.0, "parting_C7–H9_Å": 1.88, "bonded": "C to 1 Ti (×3); H to 1 Si and 1 Ti; C to 1 Si"}, "after": {"eV_against_the_top_on_the_structures_mesh": -0.01, "parting_C7–H9_Å": 2.16, "bonded": "C to 1 Ti (×3); H to 1 Si and 1 Ti; C to 1 Si"}}, "at_the_top": {"bonds_to_the_slab_Å": {"C1–Ti(s)": [2.66], "C5–Ti(s)": [2.39], "C7–Ti(s)": [2.45], "H9–Si(s)": [1.73], "H9–Ti(s)": [1.81], "C13–Si(s)": [1.99]}, "own_bonds_Å": {"C1–C3": 1.38, "C3–C5": 1.45, "C5–C7": 1.4, "C7–C10": 1.51, "C1–C13": 1.49, "C10–C13": 1.53}, "bader_charge_e": -1.31, "bader_charges_e": {"C1": -0.15, "C3": -0.11, "C5": -0.18, "C7": -0.14, "C10": 0.06, "C13": -0.5}, "work_function_eV": {"clean": 4.38, "with_it": 3.97}, "d_band_centre_of_the_bonded_atoms_when_clean_eV": 1.09, "largest_move_of_a_slab_atom_Å": 0.15, "wavenumbers_cm-1": "114i 88 117 163 228 251 336 451 460 521 540 594 672 704 802 834 846 861 920 934 986 1003 1035 1048 1114 1121 1167 1235 1294 1337 1375 1409 1423 1454 1507 2865 2929 3001 3041 3062 3067 3082", "structure_Å": "C1 0.00 0.00 2.03; H2 0.37 -1.02 2.17; C3 -1.35 0.27 2.07; H4 -2.06 -0.55 2.22; C5 -1.85 1.63 2.12; H6 -2.93 1.78 2.23; C7 -0.97 2.70 2.32; H8 -1.39 3.64 2.72; H9 -0.45 3.71 0.83; C10 0.46 2.39 2.68; H11 1.13 3.24 2.46; H12 0.51 2.22 3.78; C13 0.96 1.13 1.95; H14 1.97 0.85 2.28; Ti(s) -0.71 -0.37 -0.50; Ti(s) -1.61 2.62 -0.04; Si(s) 0.56 3.87 -0.57; Si(s) 0.97 1.50 -0.01"}}, "notes": ["No barrier was sought between the gas and its adsorbed state."], "run_times": ["a search for a fragment's poses with the learned potential PET-MAD (86 atoms): 751 s on 16 vCPUs (AMD EPYC).", "a search for a step's saddles with the learned potential PET-MAD (86 atoms): 1,436 s on 16 vCPUs (Intel Xeon).", "rev-vdW-DF2 search for a saddle and its ends in our DFT code, with the learned potential PET-MAD choosing the steps (86 atoms): 868 s on 16 vCPUs (AMD EPYC).", "rev-vdW-DF2 relaxation of a slab in our DFT code (72 atoms): 31 s on 16 vCPUs (AMD EPYC).", "rev-vdW-DF2 single point on a slab in our DFT code, with a search for lower electronic states, 3 runs (72 to 86 atoms): 14 to 344 s each on 16 vCPUs (AMD EPYC, Intel Xeon).", "r²SCAN+rVV10 single point on a slab in our DFT code, with a search for lower electronic states, 2 runs (72 to 86 atoms): 104 to 110 s each on 16 vCPUs (AMD EPYC).", "optB88-vdW single point on a slab in our DFT code, with a search for lower electronic states, 2 runs (72 to 86 atoms): 31 to 38 s each on 16 vCPUs (AMD EPYC).", "RPBE single point on a slab in our DFT code, with a search for lower electronic states, 2 runs (72 to 86 atoms): 36 to 40 s each on 16 vCPUs (AMD EPYC, Intel Xeon).", "searches for saddles and their ends with a learned potential, and not DFT (86 atoms): 26 s on one shared H100.", "rev-vdW-DF2 force constants of an adsorbate by finite differences in our DFT code, 3 runs (86 atoms): 235 to 478 s each on 16 vCPUs (AMD EPYC)."]}